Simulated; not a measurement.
{"formula": "La2MgNiO6", "space_group": "R-3", "property": "point defect", "of": {"defect": "O vacancy"}, "method": {"name": "DD-RSH-CAM supercell at one k-point, with the atoms held where r²SCAN left them after a search in PBEsol, and corrected for its size", "program": "VASP 6.6.1, with our DFT code for the band gap and the permittivities, and pydefect 0.10.1 for the correction", "known_error": "Seven anion vacancies' levels were 0.2 eV from measured ones on average."}, "notes": ["Charges from +2 to 0 were calculated, in a supercell of 80 atoms whose images lie 10.8 Å apart. There, at one mean-value k-point, away from Γ, VASP relaxed six defect structures with PBEsol, and then, with r²SCAN, the best at each charge that the defect held. A relaxation stops, often at its first step in the second functional, once it is predicted to gain under 4 meV more in the first or 8 meV in the second, and that gain is counted. One that runs out of steps may have up to 50 meV left. The size correction (after Kumagai and Oba) uses a static permittivity of 22 to 27 by axis.", "VASP then ran DD-RSH-CAM on three of the defect's structures and on the perfect cell, with the atoms held. Those are the states that were stable in r²SCAN or might become so, and the hybrid hasn't tested any other charge. The valence-band top is the perfect cell's highest level, moved by r²SCAN's step from its k-point to the true top, and the gap of 3.6 eV is DD-RSH-CAM's by our DFT code. DD-RSH-CAM's share of exact exchange falls from 100% at short range to 16% at long range, which is the inverse of the crystal's electronic permittivity, and is half way between at 0.3 Å. Where a band edge is made of d levels whose shell isn't full, DD-RSH-CAM's gap can be far too wide: by 1 to 3 eV in the monoxides from MnO to NiO (Liu et al., 2020, J. Phys.: Condens. Matter 32, 015502). In our tests it is 0.7 eV too wide in TiO₂, whose shell is empty, and in LiCoO₂, whose cobalt has no moment, it is 6.5 eV where HSE06 gives 4.2.", "The host's Ni may turn high-spin beside a defect, which wasn't sought, so lower states may have been missed.", "The remaining notes are on the crystal's structure and ground state.", "The gap in r²SCAN is typically 20 to 30% too narrow, by our tests."], "caution": "Some of these results are doubtful; see the notes after them.", "values": {"host_band_gap_eV": 3.57, "stable_charges": null, "transition_levels": [{"charges": "+1/0", "above_valence_band_eV": null, "below_conduction_band_eV": null}]}, "structure": {"cell": {"a": 5.474, "c": 13.174}, "sites": [["La", "6c", 0, 0, 0.2508], ["Mg", "3a", 0, 0, 0], ["Ni", "3b", 0, 0, 0.5], ["O", "18f", 0.0152, 0.4572, 0.2475]], "relaxed_in": "r²SCAN", "starting_structure": "a calculated one from the Materials Project"}, "ground_state": {"method": "r²SCAN", "program": "our DFT code", "energy_above_hull_meV_per_atom": 0, "magnetic_order": "none"}, "notes_on_the_results": {"notes": ["As the Fermi level rises through the gap, the defect's charge seems to go from +1 to 0. (+1/0) isn't settled: at a charge of 0, a further electron may well be held like the one before it, but this method can't show by how much. It isn't known whether the defect can turn negative.", "Counting from the valence-band top, the study from r²SCAN's energies, in HSE06's gap of 2.7 eV, has (+2/+1) at 1.04 eV; (+1/0) at 2.22 eV. That puts (+2/+1) 1.63 eV and (+1/0) 0.46 eV below HSE06's conduction-band bottom.", "At a charge of +1, with one unpaired electron and 51% of the atoms' spin on eight Ni, its nearest Ni (at first 1.87 Å away) moves by under 0.05 Å on average, and its nearest Mg (at first 2.02 Å away) moves about 0.15 Å outwards.", "At a charge of 0, DD-RSH-CAM leaves a force of 1.9 eV/Å, net of any in the perfect cell, on an atom of a localised state that misses being stable by 0.48 eV, so that state might gain up to some tenths of an eV by relaxing.", "At a charge of +1 the host's own atoms have taken moments in the hybrid, which the runs without spin lack. That can make it far too stable, so these levels and energies can't be trusted.", "These further numbers aren't settled. By DD-RSH-CAM's own states, at +2, +1 and 0, (+1/0) lies 0.45 eV inside the conduction band."]}, "run_times": {"this_property": ["Our DFT code, r²SCAN DFPT permittivity and Born charges with their ground state (10 atoms, 5×5×5 k-mesh, further k-points of its own for the field's response): 18 s on 16 vCPUs (Intel Xeon).", "Our DFT code, RPA@r²SCAN dielectric matrix at one q-point with its ground state (10 atoms, 4 k-points, 1,023 empty bands, 150 eV screening cutoff): 9 s on 16 vCPUs (Intel Xeon).", "Our DFT code, DD-RSH-CAM single point (10 atoms, 98 k-points): 41 s on 16 vCPUs (Intel Xeon).", "Our DFT code, DD-RSH-CAM's screened stand-in single point with band energies (10 atoms, 98 k-points, bands at 1 k-point): 59 s on 16 vCPUs (Intel Xeon).", "Our DFT code, r²SCAN single point (10 atoms, 98 k-points): 15 s on 4 vCPUs (Intel Xeon).", "Our DFT code, HSE06 single point with band energies (10 atoms, 98 k-points, bands at 1 k-point): 42 s on 16 vCPUs (Intel Xeon).", "Our DFT code, r²SCAN single point with band energies (10 atoms, 162 k-points, bands at 4 k-points): 8 s on 4 vCPUs (Intel Xeon).", "Our DFT code, r²SCAN DFPT Γ-point phonons, permittivity and Born charges with their ground state (10 atoms, 5×5×5 k-mesh, further k-points of its own for the field's response): 14 s on 16 vCPUs (AMD EPYC).", "pydefect, finite-size charge corrections, 7 runs: 2 to 4 s each on 4 vCPUs, summing to 20 s.", "Its runs, timed or not, include those on the perfect crystal, and the semilocal search for the defect's structures."]}}